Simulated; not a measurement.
{"formula": "TlHgBr2F", "space_group": "P2_1/m", "property": "orbital make-up of the electronic states", "method": {"name": "r²SCAN+rVV10, with Löwdin's projections of the states", "program": "our DFT code", "known_error": "In our tests on 61 crystals, our DFT code and VASP agreed within 0.05 eV on a centre and 1 point on a share nine times in ten, but another choice of orbitals often changes a share by 10 to 60% of itself, and typically moves a centre by 0.1 eV, or by 0.3 for an early metal's d and 0.7 for a metal's p."}, "notes": ["Our DFT code projects the states on free atoms' orbitals, made orthogonal by Löwdin's method, and our own script averages over energy, so counts and shares are approximate.", "A shell's centre is the mean energy of the middle 80% of its filled states, over all its element's atoms, and its marks are the means around their 10% and 90% points. Its count includes its share of the bonds, so a formally empty shell has one too.", "What a shell has below the lowest energy that is counted, as in the 2s bands of N, O and F, is left out, so its count can be short.", "Energies are from the valence-band top, and states are counted down to −12 eV, or −17 for Tl 6s and Hg 5d. A shell may have gaps between its marks, so its centre is a mean and needn't be a level. Weight in a distant band can pull a mark far out, and the centre too.", "The shares of the highest filled and the lowest empty state are means over any states that are degenerate with them. Those within 0.3 eV can differ, since a flatter band nearby can outweigh that state.", "These states are calculated without spin–orbit coupling, which would split Br 4p, Hg 5d and Tl 6p.", "The remaining notes are on the crystal's structure and ground state.", "Without spin–orbit coupling, the gap in r²SCAN+rVV10 of a halide of Tl or Pb is typically about 10% too narrow."], "caution": "Some of these results are doubtful; see the notes after them.", "structure": {"cell": {"a": 8, "b": 4.125, "c": 8.9, "beta": 106.77}, "sites": [["Tl", "2e", 0.2309, 0.25, 0.1005], ["Hg", "2e", 0.8412, 0.25, 0.3131], ["Br", "2e", 0.3934, 0.25, 0.7821], ["Br", "2e", 0.8781, 0.25, 0.6237], ["F", "2e", 0.8971, 0.25, 0.0748]], "relaxed_in": "r²SCAN+rVV10", "starting_structure": "a calculated one from the Alexandria database"}, "values": {"filled_shells": {"Tl 6s": {"electrons_per_atom": 1.9, "centre_eV": -2.59, "lower_mark_eV": -4.8, "upper_mark_eV": -0.2}, "Tl 6p": {"electrons_per_atom": 0.6, "centre_eV": -2.48, "lower_mark_eV": -4.6, "upper_mark_eV": -0.9}, "Hg 5d": {"electrons_per_atom": 10.0, "centre_eV": -5.68, "lower_mark_eV": -6.1, "upper_mark_eV": -3.9}, "Br 4p": {"electrons_per_atom": 5.5, "centre_eV": -1.83, "lower_mark_eV": -4.4, "upper_mark_eV": -0.6}, "F 2p": {"electrons_per_atom": 5.6, "centre_eV": -3.06, "lower_mark_eV": -5.1, "upper_mark_eV": -1.3}}, "shares_within_0.3_eV_of_the_valence_band_top_percent": {"Br 4p": 48, "Tl 6s": 32, "F 2p": 14, "Hg 5d": 5, "Tl 6p": 1, "the rest": 1}, "shares_within_0.3_eV_of_the_conduction_band_bottom_percent": {"Br 4p": 26, "Tl 6p": 14, "F 2p": 4, "Tl 6s": 1, "the rest": 54}, "shares_of_the_highest_filled_state_percent": {"Br 4p": 45, "Tl 6s": 34, "F 2p": 14, "Hg 5d": 5, "Tl 6p": 1, "the rest": 1}, "shares_of_the_lowest_empty_state_percent": {"Br 4p": 23, "Tl 6p": 18, "F 2p": 6, "the rest": 53}}, "ground_state": {"method": "r²SCAN+rVV10", "program": "our DFT code", "energy_above_hull_meV_per_atom": 7, "magnetic_order": "none"}, "notes_on_the_results": {"notes": ["The rest of the states lies in shells that aren't named, such as most elements' outer s, or in no orbital, as between the atoms. At the conduction-band bottom it is so large that the named shells are a poor description. Most metals' empty p shells aren't projected on, so their neighbours' counts and shares take in part of that weight."]}, "run_times": {"this_property": ["Our DFT code, r²SCAN+rVV10 single point with density of states (10 atoms, 72 k-points, 784-point k-mesh for the density of states): 27 s on 16 vCPUs (Intel Xeon)."]}}